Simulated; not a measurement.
{"material": "amorphous Si₁O₁.₄₅N₀.₃₆ on InGaSb₂", "family": "amorphous insulators on silicon, germanium and other cubic channels", "design": {"channel": "InGaSb2", "host": "Si", "guest": "Si", "share": 0.1, "nitrogen": 0.2}, "what": "one periodic stack of amorphous Si₁O₁.₄₅N₀.₃₆ and InGaSb₂(001), with two interfaces", "formula": "Ga24In24N28O108Sb40Si69", "method": "A stack is periodic, with two abrupt interfaces on InGaSb₂(001), and has no native oxide, interlayer, hydrogen or fixed charge. Both of the channel's faces end in Ga and In. The insulator has just enough extra anions to take the electrons of the faces' cut bonds. The channel is an unstrained, ordered cell of eight atoms, and not a random alloy. The insulator was melted and quenched between the faces by the learned potential PET-MAD, with every mass set to 25 u, under restraints that keep the channel whole, its back bonds free of anions, the anions apart and the film unpolarised. Then r²SCAN relaxed it for up to about eight steps at one k-point, with the channel's inner planes held, and lined up the two sides by the potentials at their atoms. The insulator's edges are medians over 6 cells of the glass alone, which PET-MAD quenched and r²SCAN relaxed. They are from PBE0 with 1/ε∞ of exact exchange, in one snapshot of PET-MAD's zero-point and 300 K vibrations. The channel's edges are HSE06's at r²SCAN's lattice, with the valence edge raised as spin–orbit coupling raises r²SCAN's. The code is our DFT code, but for the channel's lattice and spin–orbit shift and the glass's ε∞, which are VASP's.", "check_against_measurements": {"summary": "This method failed its check, against internal photoemission from one group on 12 channels and photoemission from seven groups on silicon. Between channels, a change in the insulator's conduction edge over the channel's valence edge was 0.68 eV off (root mean square), where 0.5 was allowed and predicting no change gives 0.70. A change of insulator was 0.69 eV off for electrons, against 0.64, and 0.87 for holes, against 0.92. Without silica, both were about twice as far off as predicting no change. Against internal photoemission, the conduction edges of insulators other than silica lay 0.5 eV too low on silicon, on average, and 0.5 eV too high on germanium. Barriers for holes were 0.7 eV too high on average, and Al₂O₃'s and HfO₂'s on silicon 0.9 to 2.3 eV too high. Nine of the alloy channels weren't compared, SiGe among them. The channel's gap, which the barrier for electrons subtracts, is unchecked, as are the density, the permittivity and the bonds.", "properties": {}}, "caveats": ["The potential feels no long-range field, and it sets where the ions near the interface end up, and so the interface's dipole. Melting eight pairs again in r²SCAN moved their mean barriers by up to 0.7 eV, and the standard errors leave that out.", "A stack has a gap if r²SCAN gives it over 0.3 eV at its one k-point. The others are averaged in, and the mean is unsound if they are the majority.", "By our own rule, a cell is partly crystallised if its cations' strongest Bragg peak is over half a perfect crystal's. Glassy ones have 0.15 to 0.4 of it, and some lie between.", "The hybrid's gaps of these glasses can miss those of real films by about 2 eV either way. Silica's is 9.9 eV against a measured 8.9 (Afanas'ev and Stesmans, 2000)."], "caution": "Some of these results are doubtful; see the notes after them.", "this_stack": {"electron_barrier_ev": 3.763, "hole_barrier_ev": 3.512, "r2scan_gap_at_one_k_point_ev": 0.679}, "mean_of_all_stacks": {"electron_barrier_ev": 3.943, "hole_barrier_ev": 3.332, "percent_with_a_gap": 50.0}, "partly_crystallised": false, "strongest_bragg_peak_of_the_cations": 0.146, "mean_atom_of_the_channel_faces": {"bonds_to_insulator_anions": 1.688, "bonds_to_insulator_cations": 0.125, "bonds_along_the_face": 0.125, "share_with_under_four_bonds": 0.312}, "largest_force_left_ev_angstrom": 0.138, "quench_ps": 13.8, "structure_from_learned_potential": {"lattice_angstrom": [[12.697, 0.0, 0.0], [0.0, 12.697, 0.0], [0.0, 0.0, 35.236]], "sites_fractional": [["Ga", 0.9956, 0.9423, 0.469], ["In", 0.2712, 0.2368, 0.4637], ["Ga", 0.0024, 0.5243, 0.4463], ["In", 0.1814, 0.7546, 0.4515], ["Ga", 0.5258, 0.0422, 0.4394], ["In", 0.743, 0.2513, 0.4399], ["Ga", 0.5236, 0.5822, 0.4517], ["In", 0.753, 0.7451, 0.4392], ["Sb", 0.1357, 0.382, 0.4141], ["Sb", 0.3791, 0.14, 0.4026], ["Sb", 0.0878, 0.8953, 0.4012], ["Sb", 0.3734, 0.6565, 0.4081], ["Sb", 0.5958, 0.3902, 0.409], ["Sb", 0.8963, 0.1227, 0.408], ["Sb", 0.6241, 0.8908, 0.4025], ["Sb", 0.884, 0.6216, 0.3951], ["Ga", 0.0047, 0.2577, 0.3647], ["In", 0.2495, 0.0009, 0.3603], ["Ga", 0.0001, 0.7519, 0.3569], ["In", 0.2554, 0.5047, 0.3636], ["Ga", 0.5068, 0.2601, 0.3594], ["In", 0.7646, 0.0173, 0.3589], ["Ga", 0.4998, 0.7583, 0.3604], ["In", 0.7387, 0.4873, 0.3595], ["Sb", 0.1164, 0.125, 0.3153], ["Sb", 0.3836, 0.375, 0.3153], ["Sb", 0.1164, 0.625, 0.3153], ["Sb", 0.3836, 0.875, 0.3153], ["Sb", 0.6164, 0.125, 0.3153], ["Sb", 0.8836, 0.375, 0.3153], ["Sb", 0.6164, 0.625, 0.3153], ["Sb", 0.8836, 0.875, 0.3153], ["Ga", 0.0, 0.0, 0.2703], ["In", 0.25, 0.25, 0.2703], ["Ga", 0.0, 0.5, 0.2703], ["In", 0.25, 0.75, 0.2703], ["Ga", 0.5, 0.0, 0.2703], ["In", 0.75, 0.25, 0.2703], ["Ga", 0.5, 0.5, 0.2703], ["In", 0.75, 0.75, 0.2703], ["Sb", 0.1164, 0.375, 0.2252], ["Sb", 0.3836, 0.125, 0.2252], ["Sb", 0.1164, 0.875, 0.2252], ["Sb", 0.3836, 0.625, 0.2252], ["Sb", 0.6164, 0.375, 0.2252], ["Sb", 0.8836, 0.125, 0.2252], ["Sb", 0.6164, 0.875, 0.2252], ["Sb", 0.8836, 0.625, 0.2252], ["Ga", 0.0, 0.25, 0.1802], ["In", 0.25, 0.0, 0.1802], ["Ga", 0.0, 0.75, 0.1802], ["In", 0.25, 0.5, 0.1802], ["Ga", 0.5, 0.25, 0.1802], ["In", 0.75, 0.0, 0.1802], ["Ga", 0.5, 0.75, 0.1802], ["In", 0.75, 0.5, 0.1802], ["Sb", 0.1164, 0.125, 0.1351], ["Sb", 0.3836, 0.375, 0.1351], ["Sb", 0.1164, 0.625, 0.1351], ["Sb", 0.3836, 0.875, 0.1351], ["Sb", 0.6164, 0.125, 0.1351], ["Sb", 0.8836, 0.375, 0.1351], ["Sb", 0.6164, 0.625, 0.1351], ["Sb", 0.8836, 0.875, 0.1351], ["Ga", 0.9885, 0.0128, 0.0917], ["In", 0.2513, 0.2484, 0.0887], ["Ga", 0.0015, 0.4992, 0.0915], ["In", 0.2315, 0.7587, 0.0869], ["Ga", 0.5096, 0.9971, 0.0878], ["In", 0.7427, 0.2534, 0.0908], ["Ga", 0.4906, 0.512, 0.0912], ["In", 0.7456, 0.7522, 0.0882], ["Sb", 0.1257, 0.3886, 0.0454], ["Sb", 0.3861, 0.1214, 0.0409], ["Sb", 0.093, 0.8991, 0.0399], ["Sb", 0.3671, 0.6259, 0.0468], ["Sb", 0.5937, 0.369, 0.0482], ["Sb", 0.8599, 0.1144, 0.0445], ["Sb", 0.6222, 0.8787, 0.0393], ["Sb", 0.8885, 0.6211, 0.046], ["Ga", 0.0086, 0.2372, 0.0197], ["In", 0.2702, 0.9742, 0.9968], ["Ga", 0.013, 0.703, 0.9904], ["In", 0.3243, 0.4383, 0.0043], ["Ga", 0.4685, 0.2725, 0.9955], ["In", 0.8305, 0.9231, 0.9974], ["Ga", 0.4565, 0.779, 0.0036], ["In", 0.7518, 0.479, 0.0139], ["N", 0.8307, 0.582, 0.7109], ["Si", 0.3196, 0.8065, 0.9297], ["O", 0.6705, 0.2509, 0.8876], ["Si", 0.6192, 0.195, 0.6028], ["N", 0.6562, 0.5068, 0.6679], ["O", 0.5321, 0.4024, 0.8824], ["N", 0.3606, 0.855, 0.9725], ["Si", 0.3442, 0.7847, 0.7603], ["O", 0.0568, 0.6215, 0.7175], ["O", 0.1579, 0.6622, 0.9991], ["O", 0.318, 0.0574, 0.877], ["Si", 0.9187, 0.1128, 0.6789], ["O", 0.5051, 0.3647, 0.6561], ["Si", 0.9503, 0.2668, 0.5534], ["O", 0.8646, 0.1731, 0.5541], ["Si", 0.934, 0.6286, 0.7464], ["O", 0.9937, 0.7444, 0.5403], ["O", 0.2155, 0.1638, 0.7144], ["O", 0.8819, 0.804, 0.6824], ["O", 0.0142, 0.0781, 0.7078], ["Si", 0.2735, 0.1515, 0.5491], ["O", 0.6881, 0.7319, 0.693], ["O", 0.019, 0.2579, 0.5923], ["O", 0.2912, 0.1094, 0.781], ["O", 0.1714, 0.2599, 0.8126], ["Si", 0.4713, 0.2526, 0.5378], ["Si", 0.6426, 0.0062, 0.6459], ["O", 0.7373, 0.4827, 0.5131], ["O", 0.5534, 0.9494, 0.6211], ["Si", 0.8351, 0.4018, 0.5066], ["O", 0.1304, 0.1489, 0.4627], ["O", 0.5523, 0.774, 0.8434], ["O", 0.2315, 0.3639, 0.6949], ["O", 0.3655, 0.2263, 0.8337], ["O", 0.7757, 0.9321, 0.9437], ["N", 0.9642, 0.826, 0.6139], ["Si", 0.4447, 0.8894, 0.6289], ["Si", 0.5444, 0.0964, 0.7234], ["O", 0.4967, 0.4333, 0.7242], ["Si", 0.2244, 0.3995, 0.9187], ["Si", 0.6057, 0.5812, 0.575], ["Si", 0.0655, 0.4626, 0.8676], ["Si", 0.4011, 0.9636, 0.5533], ["N", 0.494, 0.2196, 0.7119], ["Si", 0.1734, 0.6239, 0.9553], ["O", 0.6196, 0.6016, 0.8089], ["O", 0.3429, 0.2312, 0.6566], ["O", 0.1306, 0.7022, 0.5931], ["Si", 0.4393, 0.4647, 0.5234], ["Si", 0.5353, 0.7765, 0.8882], ["Si", 0.6853, 0.9649, 0.9147], ["N", 0.3351, 0.324, 0.7628], ["Si", 0.0515, 0.7916, 0.5774], ["Si", 0.1463, 0.6231, 0.7583], ["Si", 0.9103, 0.3663, 0.6707], ["O", 0.5973, 0.8727, 0.9093], ["N", 0.958, 0.0594, 0.6346], ["O", 0.9216, 0.4986, 0.7607], ["O", 0.9334, 0.9484, 0.8799], ["O", 0.1191, 0.0212, 0.8652], ["O", 0.7298, 0.9847, 0.8713], ["Si", 0.9265, 0.9557, 0.6061], ["Si", 0.1353, 0.0829, 0.6923], ["Si", 0.0656, 0.5631, 0.6735], ["O", 0.5209, 0.176, 0.6319], ["O", 0.3231, 0.4357, 0.5422], ["O", 0.8265, 0.8932, 0.812], ["O", 0.834, 0.4177, 0.6386], ["O", 0.3487, 0.0685, 0.573], ["Si", 0.2321, 0.2426, 0.6776], ["O", 0.457, 0.0278, 0.7453], ["Si", 0.9973, 0.0597, 0.8719], ["N", 0.0264, 0.4228, 0.8238], ["O", 0.9183, 0.4523, 0.4776], ["O", 0.7364, 0.4462, 0.8964], ["N", 0.9567, 0.057, 0.499], ["N", 0.7654, 0.9069, 0.7352], ["O", 0.4469, 0.037, 0.8199], ["O", 0.6756, 0.4044, 0.8305], ["N", 0.1895, 0.5781, 0.6564], ["Si", 0.6075, 0.0758, 0.5234], ["O", 0.6808, 0.5579, 0.9569], ["O", 0.2133, 0.4949, 0.9512], ["Si", 0.0236, 0.1851, 0.6292], ["O", 0.5016, 0.3552, 0.5121], ["Si", 0.6785, 0.331, 0.789], ["Si", 0.0687, 0.1351, 0.5023], ["N", 0.7214, 0.4427, 0.7667], ["N", 0.0468, 0.6456, 0.941], ["O", 0.4333, 0.3029, 0.579], ["O", 0.6333, 0.078, 0.9299], ["O", 0.8504, 0.0823, 0.767], ["O", 0.013, 0.1541, 0.9032], ["O", 0.3597, 0.9494, 0.6554], ["O", 0.1825, 0.9658, 0.692], ["O", 0.3475, 0.3718, 0.9163], ["Si", 0.6538, 0.372, 0.8761], ["N", 0.1655, 0.0807, 0.5329], ["O", 0.5574, 0.6525, 0.6084], ["O", 0.0516, 0.1766, 0.9766], ["O", 0.9692, 0.2427, 0.7888], ["O", 0.581, 0.1127, 0.4794], ["O", 0.4612, 0.7782, 0.6504], ["O", 0.7882, 0.292, 0.492], ["O", 0.9975, 0.6454, 0.6493], ["Si", 0.4679, 0.3208, 0.7448], ["Si", 0.3166, 0.356, 0.5788], ["O", 0.7308, 0.0425, 0.5214], ["O", 0.6537, 0.0983, 0.7478], ["N", 0.4537, 0.7283, 0.7748], ["Si", 0.976, 0.5809, 0.9084], ["N", 0.6503, 0.639, 0.4674], ["O", 0.2362, 0.2564, 0.5736], ["O", 0.8338, 0.5607, 0.8209], ["Si", 0.783, 0.8259, 0.7751], ["O", 0.1633, 0.2912, 0.9291], ["N", 0.1415, 0.1683, 0.6516], ["O", 0.8421, 0.3614, 0.7101], ["O", 0.0415, 0.6555, 0.4746], ["O", 0.2635, 0.6903, 0.933], ["O", 0.6937, 0.0962, 0.6181], ["O", 0.8529, 0.5976, 0.9188], ["Si", 0.7803, 0.5025, 0.9342], ["N", 0.3306, 0.6418, 0.6122], ["O", 0.4989, 0.1475, 0.8813], ["Si", 0.7204, 0.6071, 0.5065], ["Si", 0.9095, 0.7351, 0.6445], ["Si", 0.2149, 0.0079, 0.8955], ["O", 0.5304, 0.6857, 0.9755], ["O", 0.1868, 0.0799, 0.9336], ["O", 0.3089, 0.9216, 0.5241], ["O", 0.126, 0.8919, 0.5663], ["Si", 0.1024, 0.1798, 0.9355], ["Si", 0.7399, 0.6198, 0.6771], ["Si", 0.8392, 0.9715, 0.8484], ["N", 0.5798, 0.1787, 0.5546], ["O", 0.6736, 0.3063, 0.6156], ["Si", 0.5817, 0.1846, 0.913], ["Si", 0.7608, 0.8397, 0.6928], ["O", 0.8936, 0.379, 0.5476], ["O", 0.5066, 0.5232, 0.5559], ["O", 0.5583, 0.2998, 0.7784], ["Si", 0.3093, 0.5293, 0.6404], ["N", 0.4304, 0.5548, 0.6635], ["O", 0.0132, 0.446, 0.6742], ["Si", 0.2283, 0.3926, 0.7406], ["N", 0.9818, 0.8459, 0.0025], ["N", 0.3602, 0.1976, 0.5151], ["O", 0.2342, 0.8904, 0.9112], ["O", 0.8656, 0.7331, 0.7615], ["N", 0.9013, 0.0934, 0.8383], ["Si", 0.5257, 0.4712, 0.6804], ["Si", 0.2744, 0.882, 0.6807], ["O", 0.7621, 0.2407, 0.7995], ["O", 0.838, 0.6589, 0.5009], ["Si", 0.0675, 0.3211, 0.7956], ["O", 0.3302, 0.8219, 0.7151], ["O", 0.2199, 0.5188, 0.7488], ["O", 0.404, 0.8727, 0.5856], ["O", 0.8279, 0.4262, 0.9658], ["O", 0.0047, 0.4489, 0.9089], ["N", 0.0152, 0.5893, 0.8619], ["N", 0.9401, 0.2389, 0.663], ["O", 0.9111, 0.8242, 0.4742], ["Si", 0.8193, 0.4657, 0.7348], ["Si", 0.5613, 0.7229, 0.8004], ["Si", 0.8717, 0.168, 0.7997], ["O", 0.1277, 0.89, 0.4918], ["Si", 0.7176, 0.5243, 0.8069], ["O", 0.2291, 0.7166, 0.7643], ["Si", 0.4719, 0.3863, 0.9228], ["O", 0.4881, 0.4978, 0.9453], ["Si", 0.9491, 0.7208, 0.4986], ["Si", 0.2132, 0.6912, 0.6277], ["O", 0.1124, 0.3528, 0.7541], ["Si", 0.1819, 0.9458, 0.5292], ["O", 0.7303, 0.918, 0.6574], ["O", 0.8015, 0.6638, 0.6383], ["Si", 0.2891, 0.2301, 0.7966], ["O", 0.6877, 0.4967, 0.5919], ["O", 0.2928, 0.4194, 0.6177], ["Si", 0.3781, 0.0139, 0.7814], ["O", 0.8047, 0.0873, 0.6958], ["Si", 0.4508, 0.6614, 0.633], ["Si", 0.4667, 0.2458, 0.6642], ["O", 0.5734, 0.6597, 0.9037], ["O", 0.4123, 0.7913, 0.8988], ["O", 0.2167, 0.7982, 0.6522], ["N", 0.5238, 0.2746, 0.9443], ["Si", 0.8565, 0.0566, 0.5343], ["N", 0.0331, 0.6324, 0.7845], ["O", 0.6676, 0.6542, 0.545], ["O", 0.1888, 0.4402, 0.8771], ["O", 0.5829, 0.0395, 0.6848], ["Si", 0.4075, 0.1167, 0.8528], ["Si", 0.765, 0.0415, 0.737], ["O", 0.4273, 0.5348, 0.4863], ["N", 0.8813, 0.9601, 0.5643], ["Si", 0.5639, 0.6035, 0.9447], ["O", 0.3221, 0.9011, 0.7814], ["Si", 0.9696, 0.5524, 0.8173], ["Si", 0.7093, 0.4256, 0.6286], ["O", 0.5159, 0.984, 0.533], ["O", 0.035, 0.2493, 0.5194], ["O", 0.6687, 0.7797, 0.7837]]}, "structure_after_r2scan": {"lattice_angstrom": [[12.697, 0.0, 0.0], [0.0, 12.697, 0.0], [0.0, 0.0, 35.236]], "sites_fractional": [["Ga", 0.0075, 0.9276, 0.4696], ["In", 0.2817, 0.2245, 0.465], ["Ga", 0.0109, 0.5134, 0.4472], ["In", 0.1917, 0.7404, 0.4516], ["Ga", 0.5341, 0.0332, 0.4408], ["In", 0.7359, 0.2368, 0.4431], ["Ga", 0.5325, 0.566, 0.4527], ["In", 0.7567, 0.7347, 0.4404], ["Sb", 0.1422, 0.3731, 0.4154], ["Sb", 0.3886, 0.1345, 0.4034], ["Sb", 0.0958, 0.8816, 0.4021], ["Sb", 0.3805, 0.649, 0.41], ["Sb", 0.6007, 0.3849, 0.4098], ["Sb", 0.8982, 0.1219, 0.4096], ["Sb", 0.6304, 0.8831, 0.4037], ["Sb", 0.8906, 0.616, 0.3967], ["Ga", 0.0032, 0.2564, 0.3648], ["In", 0.2503, 0.0002, 0.3613], ["Ga", 0.9983, 0.7494, 0.3564], ["In", 0.2551, 0.5027, 0.3644], ["Ga", 0.5079, 0.26, 0.359], ["In", 0.7661, 0.0183, 0.3596], ["Ga", 0.4999, 0.7582, 0.3609], ["In", 0.7411, 0.4881, 0.3601], ["Sb", 0.1164, 0.125, 0.3153], ["Sb", 0.3836, 0.375, 0.3153], ["Sb", 0.1164, 0.625, 0.3153], ["Sb", 0.3836, 0.875, 0.3153], ["Sb", 0.6164, 0.125, 0.3153], ["Sb", 0.8836, 0.375, 0.3153], ["Sb", 0.6164, 0.625, 0.3153], ["Sb", 0.8836, 0.875, 0.3153], ["Ga", 0.0, 0.0, 0.2703], ["In", 0.25, 0.25, 0.2703], ["Ga", 0.0, 0.5, 0.2703], ["In", 0.25, 0.75, 0.2703], ["Ga", 0.5, 0.0, 0.2703], ["In", 0.75, 0.25, 0.2703], ["Ga", 0.5, 0.5, 0.2703], ["In", 0.75, 0.75, 0.2703], ["Sb", 0.1164, 0.375, 0.2252], ["Sb", 0.3836, 0.125, 0.2252], ["Sb", 0.1164, 0.875, 0.2252], ["Sb", 0.3836, 0.625, 0.2252], ["Sb", 0.6164, 0.375, 0.2252], ["Sb", 0.8836, 0.125, 0.2252], ["Sb", 0.6164, 0.875, 0.2252], ["Sb", 0.8836, 0.625, 0.2252], ["Ga", 0.0, 0.25, 0.1802], ["In", 0.25, 0.0, 0.1802], ["Ga", 0.0, 0.75, 0.1802], ["In", 0.25, 0.5, 0.1802], ["Ga", 0.5, 0.25, 0.1802], ["In", 0.75, 0.0, 0.1802], ["Ga", 0.5, 0.75, 0.1802], ["In", 0.75, 0.5, 0.1802], ["Sb", 0.1164, 0.125, 0.1351], ["Sb", 0.3836, 0.375, 0.1351], ["Sb", 0.1164, 0.625, 0.1351], ["Sb", 0.3836, 0.875, 0.1351], ["Sb", 0.6164, 0.125, 0.1351], ["Sb", 0.8836, 0.375, 0.1351], ["Sb", 0.6164, 0.625, 0.1351], ["Sb", 0.8836, 0.875, 0.1351], ["Ga", 0.9901, 0.0119, 0.0909], ["In", 0.2511, 0.246, 0.0887], ["Ga", 0.0024, 0.4978, 0.0919], ["In", 0.2306, 0.7577, 0.0865], ["Ga", 0.5093, 0.9963, 0.0882], ["In", 0.7434, 0.2526, 0.0909], ["Ga", 0.4921, 0.5105, 0.0917], ["In", 0.7453, 0.7515, 0.0881], ["Sb", 0.1262, 0.3879, 0.0446], ["Sb", 0.3864, 0.1177, 0.041], ["Sb", 0.097, 0.8985, 0.039], ["Sb", 0.3689, 0.6246, 0.0472], ["Sb", 0.5976, 0.3698, 0.0479], ["Sb", 0.861, 0.1142, 0.0432], ["Sb", 0.6236, 0.8799, 0.039], ["Sb", 0.8917, 0.6215, 0.0465], ["Ga", 0.0159, 0.2309, 0.0196], ["In", 0.2739, 0.9698, 0.9955], ["Ga", 0.014, 0.7008, 0.9898], ["In", 0.326, 0.4332, 0.007], ["Ga", 0.4714, 0.2694, 0.9975], ["In", 0.8338, 0.9224, 0.9984], ["Ga", 0.4619, 0.7757, 0.0035], ["In", 0.7566, 0.4792, 0.0147], ["N", 0.844, 0.5673, 0.7131], ["Si", 0.3215, 0.7974, 0.9302], ["O", 0.6702, 0.2381, 0.8883], ["Si", 0.6329, 0.1802, 0.6039], ["N", 0.6683, 0.4927, 0.67], ["O", 0.5287, 0.3862, 0.8826], ["N", 0.3645, 0.8487, 0.9724], ["Si", 0.3565, 0.7707, 0.7605], ["O", 0.0685, 0.6081, 0.7183], ["O", 0.1571, 0.6561, 0.0], ["O", 0.3226, 0.0364, 0.8735], ["Si", 0.9317, 0.0989, 0.6806], ["O", 0.5199, 0.3501, 0.6571], ["Si", 0.9616, 0.2528, 0.554], ["O", 0.876, 0.159, 0.5546], ["Si", 0.9457, 0.6164, 0.7478], ["O", 0.0035, 0.7277, 0.5414], ["O", 0.2306, 0.1464, 0.715], ["O", 0.8957, 0.7889, 0.6841], ["O", 0.0277, 0.0633, 0.7091], ["Si", 0.2857, 0.1362, 0.5498], ["O", 0.7021, 0.7182, 0.6953], ["O", 0.0283, 0.2447, 0.5934], ["O", 0.3046, 0.0944, 0.7826], ["O", 0.1844, 0.2449, 0.8144], ["Si", 0.4834, 0.2383, 0.5388], ["Si", 0.656, 0.9907, 0.6472], ["O", 0.7468, 0.4668, 0.513], ["O", 0.568, 0.9316, 0.6227], ["Si", 0.8452, 0.3865, 0.5067], ["O", 0.142, 0.1367, 0.4635], ["O", 0.5559, 0.7613, 0.8443], ["O", 0.2425, 0.3481, 0.6962], ["O", 0.3794, 0.2114, 0.835], ["O", 0.775, 0.912, 0.9453], ["N", 0.9757, 0.8115, 0.6149], ["Si", 0.4577, 0.8734, 0.6292], ["Si", 0.557, 0.0818, 0.7243], ["O", 0.5056, 0.4181, 0.725], ["Si", 0.2272, 0.3899, 0.9216], ["Si", 0.6186, 0.5649, 0.5762], ["Si", 0.0752, 0.452, 0.8686], ["Si", 0.4138, 0.9494, 0.5534], ["N", 0.507, 0.2051, 0.7129], ["Si", 0.174, 0.6164, 0.9565], ["O", 0.6291, 0.5893, 0.8108], ["O", 0.3561, 0.2181, 0.6576], ["O", 0.1409, 0.6866, 0.5937], ["Si", 0.4506, 0.4501, 0.5246], ["Si", 0.5361, 0.7668, 0.8889], ["Si", 0.6878, 0.9517, 0.9161], ["N", 0.3459, 0.3088, 0.764], ["Si", 0.0621, 0.7767, 0.5781], ["Si", 0.1576, 0.6091, 0.7591], ["Si", 0.9227, 0.3521, 0.6732], ["O", 0.5953, 0.8642, 0.9102], ["N", 0.9695, 0.0466, 0.6359], ["O", 0.9318, 0.4868, 0.7645], ["O", 0.9377, 0.9364, 0.8833], ["O", 0.1213, 0.0134, 0.8668], ["O", 0.734, 0.969, 0.8729], ["Si", 0.939, 0.9422, 0.6074], ["Si", 0.1481, 0.068, 0.6929], ["Si", 0.0774, 0.5489, 0.6745], ["O", 0.5341, 0.1615, 0.6328], ["O", 0.3348, 0.4209, 0.5434], ["O", 0.837, 0.8802, 0.8144], ["O", 0.8457, 0.4034, 0.6413], ["O", 0.3615, 0.0536, 0.5735], ["Si", 0.2451, 0.2272, 0.6786], ["O", 0.4695, 0.0125, 0.7459], ["Si", 0.0002, 0.0487, 0.8756], ["N", 0.0402, 0.4096, 0.8247], ["O", 0.927, 0.4372, 0.4773], ["O", 0.728, 0.4368, 0.8993], ["N", 0.9693, 0.0425, 0.4996], ["N", 0.779, 0.8932, 0.7372], ["O", 0.4627, 0.0233, 0.8204], ["O", 0.6803, 0.3912, 0.8323], ["N", 0.2007, 0.563, 0.657], ["Si", 0.621, 0.0637, 0.524], ["O", 0.6885, 0.5578, 0.9583], ["O", 0.2141, 0.488, 0.9527], ["Si", 0.0348, 0.1724, 0.6304], ["O", 0.5127, 0.3407, 0.5129], ["Si", 0.6873, 0.3177, 0.7908], ["Si", 0.0809, 0.1206, 0.5031], ["N", 0.7317, 0.4293, 0.7689], ["N", 0.0481, 0.6378, 0.9413], ["O", 0.4451, 0.288, 0.58], ["O", 0.6424, 0.0668, 0.932], ["O", 0.8613, 0.0698, 0.7696], ["O", 0.0172, 0.1392, 0.9086], ["O", 0.3723, 0.9343, 0.6554], ["O", 0.1936, 0.9504, 0.6915], ["O", 0.3504, 0.3615, 0.9216], ["Si", 0.6518, 0.3595, 0.8774], ["N", 0.178, 0.0653, 0.5334], ["O", 0.569, 0.6374, 0.609], ["O", 0.0736, 0.1554, 0.9816], ["O", 0.9799, 0.2283, 0.7926], ["O", 0.5976, 0.1048, 0.4798], ["O", 0.4712, 0.7621, 0.6508], ["O", 0.7988, 0.2758, 0.493], ["O", 0.0089, 0.6306, 0.6504], ["Si", 0.4783, 0.3059, 0.7458], ["Si", 0.3282, 0.3404, 0.5798], ["O", 0.7431, 0.0266, 0.5227], ["O", 0.6656, 0.0839, 0.7493], ["N", 0.4664, 0.7139, 0.7744], ["Si", 0.981, 0.5708, 0.9081], ["N", 0.6583, 0.6262, 0.4688], ["O", 0.2483, 0.2406, 0.5745], ["O", 0.842, 0.5451, 0.8234], ["Si", 0.7944, 0.8125, 0.7773], ["O", 0.1645, 0.2827, 0.9327], ["N", 0.1531, 0.1552, 0.6528], ["O", 0.8563, 0.3477, 0.7132], ["O", 0.0513, 0.6426, 0.4751], ["O", 0.2659, 0.6819, 0.9349], ["O", 0.7063, 0.0805, 0.6191], ["O", 0.8566, 0.5847, 0.9167], ["Si", 0.7825, 0.4952, 0.9348], ["N", 0.3414, 0.6255, 0.6125], ["O", 0.4999, 0.1267, 0.8859], ["Si", 0.7311, 0.5917, 0.507], ["Si", 0.9215, 0.7208, 0.6458], ["Si", 0.2205, 0.9969, 0.8952], ["O", 0.53, 0.6708, 0.9787], ["O", 0.2016, 0.0727, 0.9332], ["O", 0.3212, 0.9068, 0.5247], ["O", 0.1378, 0.8756, 0.5665], ["Si", 0.1121, 0.167, 0.9387], ["Si", 0.7529, 0.6057, 0.6793], ["Si", 0.8452, 0.9583, 0.8511], ["N", 0.5929, 0.1653, 0.5556], ["O", 0.6887, 0.2904, 0.6173], ["Si", 0.5856, 0.1714, 0.9153], ["Si", 0.775, 0.8257, 0.6948], ["O", 0.9053, 0.3651, 0.5476], ["O", 0.5201, 0.5062, 0.557], ["O", 0.5682, 0.285, 0.7795], ["Si", 0.3205, 0.514, 0.6411], ["N", 0.4422, 0.5392, 0.6639], ["O", 0.0255, 0.4317, 0.6762], ["Si", 0.2383, 0.3763, 0.742], ["N", 0.9841, 0.8443, 0.0023], ["N", 0.3726, 0.1832, 0.516], ["O", 0.2342, 0.88, 0.9122], ["O", 0.8764, 0.7193, 0.7637], ["N", 0.9055, 0.0817, 0.8418], ["Si", 0.5371, 0.457, 0.6815], ["Si", 0.2864, 0.8673, 0.6805], ["O", 0.7716, 0.2285, 0.8017], ["O", 0.8486, 0.6432, 0.5011], ["Si", 0.0801, 0.3052, 0.7975], ["O", 0.3409, 0.809, 0.7155], ["O", 0.2284, 0.5026, 0.7499], ["O", 0.4194, 0.8585, 0.5855], ["O", 0.831, 0.4201, 0.9667], ["O", 0.0133, 0.4398, 0.9099], ["N", 0.0226, 0.5768, 0.8618], ["N", 0.9523, 0.2251, 0.6647], ["O", 0.9213, 0.8112, 0.4759], ["Si", 0.8313, 0.4518, 0.7376], ["Si", 0.5712, 0.7102, 0.8016], ["Si", 0.8806, 0.1552, 0.8025], ["O", 0.1406, 0.8756, 0.492], ["Si", 0.7262, 0.5112, 0.8088], ["O", 0.2426, 0.7008, 0.7643], ["Si", 0.476, 0.3742, 0.9246], ["O", 0.4992, 0.4853, 0.9463], ["Si", 0.9586, 0.7072, 0.4995], ["Si", 0.2244, 0.6757, 0.6279], ["O", 0.123, 0.3342, 0.7554], ["Si", 0.1941, 0.9304, 0.5296], ["O", 0.745, 0.9042, 0.6593], ["O", 0.8132, 0.6494, 0.6402], ["Si", 0.3016, 0.2153, 0.7981], ["O", 0.6999, 0.4811, 0.5939], ["O", 0.3042, 0.4034, 0.6188], ["Si", 0.3919, 0.9992, 0.7824], ["O", 0.8182, 0.0742, 0.6981], ["Si", 0.4616, 0.6455, 0.6333], ["Si", 0.4801, 0.2316, 0.6652], ["O", 0.5736, 0.6519, 0.9057], ["O", 0.4124, 0.7812, 0.8987], ["O", 0.229, 0.7832, 0.6522], ["N", 0.5289, 0.2634, 0.9462], ["Si", 0.8695, 0.0423, 0.5349], ["N", 0.0452, 0.619, 0.7852], ["O", 0.6815, 0.6373, 0.5463], ["O", 0.1973, 0.4268, 0.8791], ["O", 0.5964, 0.0254, 0.6858], ["Si", 0.4174, 0.0997, 0.8535], ["Si", 0.7778, 0.0281, 0.7391], ["O", 0.4364, 0.5213, 0.4878], ["N", 0.897, 0.9469, 0.5651], ["Si", 0.5684, 0.595, 0.9465], ["O", 0.3359, 0.8863, 0.7823], ["Si", 0.9786, 0.5362, 0.8169], ["Si", 0.7213, 0.4106, 0.6308], ["O", 0.5274, 0.9727, 0.5322], ["O", 0.0476, 0.2345, 0.5206], ["O", 0.6801, 0.7673, 0.7864]]}, "definitions": "The barrier for holes is the channel's valence edge less the insulator's, and that for electrons is the insulator's conduction edge less the channel's. By our own rule, the glass's valence edge passes over one filled level for every 20 anions, which in oxides usually puts it 0.2 to 0.7 eV under the highest, and with nitrogen can put it further. Its conduction edge passes over up to as many empty levels that are spread over fewer than ten atoms.", "notes_on_the_results": {"caveats": ["The channel has next to no gap in this calculation, and any that the real one has would lower the barrier for electrons."]}, "run_times": ["r²SCAN and HSE06 on the channel's crystal in our DFT code (8 atoms): 296 s on 16 vCPUs (Intel Xeon).", "melt, quench and vibrations of the glass with PET-MAD, 6 runs (121 atoms): 1,526 to 1,768 s each on 4 vCPUs (Intel Xeon).", "r²SCAN relaxation of the glass in our DFT code, 6 runs (121 atoms): 119 to 493 s each on 16 vCPUs (AMD EPYC, Intel Xeon).", "levels of the glass in our DFT code, once with HSE06 and twice with dielectric-dependent PBE0, 6 runs (121 atoms): 172 to 542 s each on 16 vCPUs (AMD EPYC, Intel Xeon).", "melt and quench of the insulator on the channel with PET-MAD, 10 runs (293 atoms): 607 to 1,391 s each on 16 vCPUs (AMD EPYC, Intel Xeon).", "r²SCAN relaxation of the stack in our DFT code, 10 runs (293 atoms): 270 to 1,238 s each on 16 vCPUs (AMD EPYC, Intel Xeon)."]}